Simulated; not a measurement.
{"formula": "NaLiThF6", "space_group": "P4_2nm", "property": "band gap", "method": {"name": "HSE06, without phonons or spin–orbit coupling, but for the values that name the coupling", "program": "dft"}, "notes": ["The change that spin–orbit coupling makes to the gap is from HSE06 made self-consistent with it."], "structure": {"cell": {"a": 5.092, "c": 10.114}, "sites": [["Na", "2a", 0, 0, 0], ["Li", "2a", 0, 0, 0.3258], ["Th", "2a", 0, 0, 0.6645], ["F", "4c", 0.1902, 0.1902, 0.4896], ["F", "4c", 0.1888, 0.1888, 0.1762], ["F", "4c", 0.2121, 0.2121, 0.826]], "relaxed_in": "r²SCAN", "starting_structure": "a calculated one from the Alexandria database"}, "values": {"band_gap_eV": 8.9, "gap_type": "direct", "valence_top_at": "Γ", "conduction_bottom_at": "Γ", "least_direct_gap_eV": 8.9, "band_gap_with_spin_orbit_eV": 8.63, "least_direct_gap_with_spin_orbit_eV": 8.63}, "ground_state": {"method": "r²SCAN", "program": "dft", "energy_above_hull_meV_per_atom": 109, "band_gap_eV": 7.49, "band_gap_with_spin_orbit_eV": 7.26, "magnetic_order": "none"}, "notes_on_the_results": {"on_the_method": {"known_error": "In our tests on 19 halides to which it gave over 6 eV, HSE06 was 2 eV narrower than the measured gap on average."}}, "run_times": {"this_property": ["HSE06 single point with band energies, 2 runs (18 atoms, 18 k-points): 15 s (bands at 1 k-point) and 39 s (bands at 7 k-points) on 16 vCPUs (Intel Xeon).", "HSE06+SOC single point with band energies (18 atoms, 18 k-points, bands at 1 k-point): 1.8 min on 16 vCPUs (Intel Xeon).", "Together these used 44 vCPU-minutes."]}}